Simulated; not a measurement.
{"formula": "Cu2ZnSnSe4", "space_group": "I-42m", "property": "relaxed structure and ground state", "method": {"name": "B3LYP", "program": "dft", "in_general": "The crystal is relaxed with density functional theory in a plane-wave PAW code, using B3LYP, a hybrid functional that was fitted to molecules, with a fifth of exact exchange, with spin. DFT starts from a learned potential's guess (PET-MAD or PET-OMat) where that lies near the starting structure, and from the starting structure too where the guess goes far. A few collinear magnetic orders are tried wherever a moment survives, and the relaxation keeps the starting symmetry unless such an order lowers it. All this is at 0 K, for perfectly ordered crystals, without zero-point energy, spin–orbit coupling, a Hubbard U or long-range dispersion forces. Here r²SCAN relaxes each crystal first and searches its magnetic orders. B3LYP then relaxes it again on a coarser k-mesh, and its energy is corrected to the usual mesh by the change that r²SCAN shows between the two. In HSE06, where we tested it, that leaves an error of about 2 meV per atom in an insulator, and up to 20 in a metal. Where both functionals give a crystal no moments and a gap of over 0.15 eV, and r²SCAN shows that the coarser mesh displaces its structure, that is corrected in the same way."}, "structure": {"cell": {"a": 5.81, "c": 11.712}, "sites": [["Cu", "4d", 0, 0.5, 0.25], ["Zn", "2a", 0, 0, 0], ["Sn", "2b", 0, 0, 0.5], ["Se", "8i", 0.2443, 0.2443, 0.131]], "relaxed_in": "B3LYP", "starting_structure": "a calculated one from the Materials Project", "before_relaxation": {"space_group": "I-42m", "cell": {"a": 5.758, "c": 11.521}, "sites": [["Cu", "4d", 0, 0.5, 0.25], ["Zn", "2a", 0, 0, 0], ["Sn", "2b", 0, 0, 0.5], ["Se", "8i", 0.2409, 0.2409, 0.1352]]}}, "values": {"volume_Å3_per_atom": 24.71, "density_g_per_cm3": 5.27, "formation_energy_eV_per_atom": -0.538, "band_gap_eV": 0.78, "least_direct_gap_eV": 0.78, "magnetic_order": "none"}, "notes_on_the_results": {"notes": ["Relaxed Cu₂ZnSnSe₄: space group I-42m, 8 atoms in the primitive cell, 24.71 Å³ per atom, 5.27 g/cm³", "Neighbours: Cu has 4 Se at 2.48 Å [CuSe₄ tetrahedron]. Zn has 4 Se at 2.53 Å [ZnSe₄ tetrahedron, angles 105 to 112°]. Sn has 4 Se at 2.60 Å [SnSe₄ tetrahedron]. Se has 2 Cu at 2.48 Å, 1 Zn at 2.53 Å and 1 Sn at 2.60 Å.", "Formation energy: −0.538 eV per atom, from fcc Cu (space group Fm-3m), hcp Zn (space group P6_3/mmc), grey Sn (space group Fd-3m) and trigonal Se (space group P3_121).", "Magnetism: no moments. No lower state with moments came from a search in r²SCAN, or from a start with high spins in B3LYP.", "r²SCAN had relaxed the crystal to 23.10 Å³ per atom.", "Band gap (B3LYP): 0.78 eV, direct, at Γ. On this structure r²SCAN has no gap."], "on_the_method": {"caveats": ["This is the stannite ordering. Neutron studies find the kesterite ordering, with Cu and Zn partly mixed."]}}, "run_times": {"this_calculation": ["r²SCAN single point, 7 runs (8 atoms): from 6 s (75 k-points) to 26 s (432 k-points) on 4 vCPUs, summing to 1.7 min.", "r²SCAN relaxation (8 atoms, 200 k-points, 4 steps): 25 s on 4 vCPUs (AMD EPYC).", "B3LYP single point, 3 runs (8 atoms, 75 k-points): from 14 s to 61 s (spin-polarised) on 16 vCPUs, summing to 1.9 min.", "B3LYP single point, 3 runs (8 atoms, 75 k-points): from 38 s to 99 s (spin-polarised) on 16 vCPUs (AMD EPYC), summing to 3.0 min.", "PBEsol+U single point (8 atoms, 16 k-points, spin-polarised): 10 s on 4 vCPUs (AMD EPYC).", "B3LYP relaxation (8 atoms, 75 k-points, 5 steps): 54 s on 16 vCPUs (AMD EPYC).", "r²SCAN single point with band energies, 2 runs (8 atoms, 245 k-points): 9 s (bands at 3 k-points) and 21 s (bands at 105 k-points) on 4 vCPUs (AMD EPYC).", "r²SCAN single point with band energies (8 atoms, 245 k-points, bands at 336 k-points): 16 s on 16 vCPUs (AMD EPYC).", "B3LYP single point with band energies, 2 runs (8 atoms, 75 k-points): 33 s (bands at 3 k-points) and 1.7 min (bands at 2 k-points) on 16 vCPUs.", "Together these used 2.4 vCPU-hours."]}}